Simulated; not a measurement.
{"formula": "Rb2ThF6", "space_group": "P-62m", "property": "point defect", "of": {"defect": "interstitial Rb"}, "method": {"name": "r²SCAN supercell at one k-point, searched from several starting structures in PBEsol, relaxed in VASP, given its energies by single points in our DFT code, corrected for its size, and set against HSE06's band edges", "program": "VASP 6.6.1 for the supercells' structures, with our DFT code for their energies, our DFT code for the band edges and the permittivity, and pydefect 0.10.1 for the correction", "known_error": "This sort of defect wasn't checked systematically, but donors' levels deeper than 0.1 eV were 0.4 eV from measured ones on average, and anion vacancies' 0.6 eV; formation energies were 0.5 eV off for Schottky and Frenkel pairs, nearly all in halides, and a like calculation of neutral oxygen vacancies was 0.8 eV off. All those tests but the oxygen vacancies' had VASP's energies for the supercells, and not our DFT code's. The cells weren't relaxed again in our DFT code, which would usually change the energies only slightly. A capture's relaxation and emission peak are more sensitive to that."}, "notes": ["Charges from +1 to −1 were calculated, in a supercell of 54 atoms whose images lie 10.3 Å apart. There, at one mean-value k-point, away from Γ, VASP relaxed six defect structures with PBEsol, and then, with r²SCAN, the best at each charge that the defect held. A relaxation stops, often at its first step in the second functional, once it is predicted to gain under 4 meV more in the first or 8 meV in the second, and that gain is counted. One that runs out of steps may have up to 50 meV left. The size correction (after Kumagai and Oba) uses a static permittivity of 5.9 to 11.5 by axis.", "Only its likeliest places were calculated, so a lower one may have been missed. Only the nearest neighbours are listed, so longer bonds may be left out. HSE06 often makes so wide a gap too narrow, by a few tenths of an eV or, in the widest, by over 2 eV, so levels may lie further from one edge or both than is given, and one just inside the true gap may be missed. The edges' error also passes into the formation energies of charged states, and of those with a shallow or localised carrier.", "The remaining notes are on the crystal's structure and ground state.", "The gap of a halide in r²SCAN is typically 25 to 35% too narrow, by our tests."], "caution": "Some of these results are doubtful; see the notes after them.", "structure": {"cell": {"a": 6.854, "c": 3.837}, "sites": [["Rb", "2c", "1/3", "2/3", 0], ["Th", "1b", 0, 0, 0.5], ["F", "3f", 0.2201, 0, 0], ["F", "3g", 0.6657, 0, 0.5]], "relaxed_in": "r²SCAN", "starting_structure": "a measured one from the Crystallography Open Database"}, "values": {"host_band_gap_eV": 8.72, "stable_charges": [1, 0], "further_charges_may_be_stable": true, "transition_levels": [{"charges": "+1/0", "above_valence_band_eV": 7.09, "below_conduction_band_eV": 1.64, "kind": "electron localised at the defect"}], "formation_energy_with_fermi_level_at_valence_band_top_eV": {"+1": -5.35, "0": 1.74}, "formation_energy_with_fermi_level_in_mid_gap_eV": -0.99, "growth_for_these_energies": {"favours_the_defect": "most", "chemical_potentials_from_elements_at_0_K_eV": {"Rb": 0.0}, "in_equilibrium_with": ["elemental Rb"]}, "opposite_growth": {"chemical_potentials_from_elements_at_0_K_eV": {"Rb": -5.03}, "in_equilibrium_with": ["F₂ gas at 1000 K and 1 bar", "solid Rb₇Th₆F₃₁ (structure by analogy)"], "adds_to_formation_energy_eV": 5.03}, "unpaired_electrons": {"+1": 0, "0": 1}, "capture_of_a_carrier": {"charge_before": 0, "captures": "hole", "zero_phonon_line_eV": 7.09, "relaxation_energy_eV": 1.45, "mean_phonon_energy_meV": 47, "huang_rhys_factor": 30.9, "classical_barrier_to_nonradiative_capture_eV": 5.49, "emission_peak_if_radiative_eV": 5.64, "emission_width_at_300_K_eV": 0.72}}, "ground_state": {"method": "r²SCAN", "program": "our DFT code", "energy_above_hull_meV_per_atom": 0, "magnetic_order": "none"}, "notes_on_the_results": {"notes": ["Aligned by the mean electrostatic potential, HSE06's valence-band top lies 1.05 eV below r²SCAN's, and its conduction-band bottom 0.54 eV above r²SCAN's, whose gap is 7.13 eV with the supercell's settings. These values leave out spin–orbit coupling, which narrows the ground state's gap by 0.04 eV. Unless it is said below, a deep level stays put while those edges move, so its depth changes by that edge's shift.", "The formation energies and levels are from single points in our DFT code with r²SCAN, at the same k-point, on the structures that VASP relaxed: the perfect cell's and the defect's at a charge of +1, and also as the trapped electron distorts it. The elements' energies are our DFT code's too, as the chemical potentials are. The structures, the spins, the orbitals that decide which states count and the relaxation that follows a capture are VASP's. So are r²SCAN's own gap and band edges above, and the energy by which the perfect crystal traps a carrier, which therefore compares only roughly with the energies here.", "At the level (+1/0) the electron is localised on a single Th (one with 9 F neighbours). Its energy is taken from the orbital that it fills, in the distorted cell with that orbital empty, since r²SCAN would spread it out, and moves with the conduction-band bottom from r²SCAN to HSE06. It isn't known whether the defect can turn negative, since no starting structure put a second electron into the first one's distortion.", "At a charge of +1, it has 6 F at 2.64 to 2.96 Å and 2 Rb at 3.08 to 3.15 Å, and one Rb atom has moved 1.6 Å away from it. At a charge of 0 the defect has the localised electron. 95% of its orbital is on one Th. The Th's 9 bonds to F, of 2.27 to 2.54 Å, lengthen by between 0.08 and 0.23 Å.", "At a charge of 0 the defect can capture a hole from the valence-band top, which frees 7.09 eV. The atoms then move, by 2.8 amu^½ Å in mass-weighted distance, and give 1.45 eV to phonons, so the emission peaks at 5.64 eV. Of that relaxation, 0.55 eV is the correction for the cell's size, mostly for the ions' polarisation beyond it. The motion and its forces are only those within the cell. By the forces that set off that motion, the phonons' mean energy is 47 meV, and so the Huang–Rhys factor is 31. That makes the band 0.61 eV wide at half its height in the cold, and 0.72 eV at 300 K. The two states' parabolas cross 5.5 eV up, which is the classical barrier to capture without light. Any error in HSE06's gap passes into these energies. Stiff modes rule the phonons' mean energy, so the Huang–Rhys factor is a lower bound. The hole is taken from its band's edge, though by this method it first traps itself in this crystal, by 1.81 eV, which would lower the zero-phonon line by as much. In our tests in GaN, this method's emission peaks were 0.15 to 0.9 eV too low.", "Much of the conduction-band bottom lies on Th, whose 5f levels r²SCAN misplaces, so the defect's levels are less sure than usual.", "By this method an electron also traps itself in the perfect crystal, by 1.18 eV, so no more than the rest of its depth binds it to the defect.", "F₂ is taken as no richer than at 1000 K and 1 bar, and all else is at 0 K. With the Fermi level less than 5.35 eV above the valence-band top its energy is below zero, so it would form until it had pushed the Fermi level back."]}, "run_times": {"this_property": ["Our DFT code, r²SCAN single point (9 atoms, 96 k-points): 7 s on 4 vCPUs (AMD EPYC).", "Our DFT code, HSE06 single point with band energies (9 atoms, 45 k-points, bands at 3 k-points): 20 s on 16 vCPUs (AMD EPYC).", "Our DFT code, r²SCAN single point with band energies (9 atoms, 200 k-points, bands at 4 k-points): 10 s on 4 vCPUs (AMD EPYC).", "Our DFT code, r²SCAN DFPT Γ-point phonons, permittivity and Born charges with their ground state (9 atoms, 96 k-points, further k-points of its own for the field's response): 19 s on 16 vCPUs (AMD EPYC).", "pydefect, finite-size charge corrections, 12 runs: 1 to 3 s each on 4 vCPUs (AMD EPYC), summing to 25 s.", "Our DFT code, r²SCAN single point, 3 runs (1 k-point): from 10 s (55 atoms, charged cell) to 19 s (54 atoms) on 4 vCPUs (Intel Xeon), summing to 44 s.", "Our DFT code, r²SCAN single point with band energies (9 atoms, 200 k-points, bands at 16 k-points): 9 s on 4 vCPUs (Intel Xeon).", "Its runs, timed or not, include those on the perfect crystal, and any on an element, but not those behind its hull of competing phases."]}}